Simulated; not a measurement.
{"material": "amorphous In₇₁Sn₂₉ oxide", "nominal_atomic_percent": {"In": 26.84, "O": 62.19, "Sn": 10.96}, "how_its_cells_were_made": "The learned potential PET-MAD-S 1.6 cooled 6 melts of about 100 atoms (starting temperature 3400 to 4100 K) at 75 to 260 K/ps, with its pressure corrected to DFT's, to 45% of their starting temperature, and then to 300 K in a few ps. VASP, in r²SCAN+rVV10 without spin, then relaxed each glass's atoms and volume at 0 K. Springs kept the hot anions from pairing. So fast a quench leaves more disorder than a real glass has, and the composition may really crystallise or unmix.", "cell": "Number 1 of 6. One cell's values scatter about the glass's.", "atoms_in_the_cell": {"In": 26, "O": 61, "Sn": 11}, "structure": {"method": "A learned potential's quench, last relaxed in r²SCAN+rVV10 by our DFT code.", "cubic_cell_side_angstrom": 10.984, "positions_angstrom": {"In": [[2.85, 7.39, 0.98], [0.27, 9.8, 0.04], [9.99, 2.94, 5.29], [1.48, 0.73, 4.94], [3.43, 2.77, 4.1], [1.22, 6.91, 9.19], [2.95, 4.01, 9.88], [0.14, 4.4, 0.32], [5.15, 0.99, 10.7], [8.96, 6.55, 10.28], [9.39, 10.83, 2.5], [8.59, 4.37, 2.36], [6.13, 4.05, 10.47], [1.69, 1.72, 1.19], [6.58, 9.12, 4.57], [0.91, 4.95, 3.53], [0.51, 1.78, 8.43], [8.88, 7.58, 2.34], [5.98, 8.11, 9.93], [10.0, 6.74, 5.57], [1.69, 4.37, 6.52], [6.73, 3.31, 5.55], [0.85, 8.85, 3.42], [6.29, 0.03, 7.77], [3.87, 10.19, 2.17], [3.64, 9.15, 6.0]], "O": [[6.93, 1.96, 10.08], [2.51, 5.65, 8.13], [6.97, 8.66, 2.65], [10.03, 8.05, 4.06], [4.36, 6.3, 2.25], [1.11, 2.94, 4.82], [9.29, 10.59, 10.12], [10.82, 0.71, 1.01], [8.15, 10.61, 4.34], [10.26, 8.86, 6.83], [4.15, 0.72, 8.61], [1.27, 2.79, 10.38], [8.43, 3.2, 6.63], [10.2, 9.07, 1.7], [3.33, 1.26, 5.71], [9.1, 5.91, 7.19], [1.77, 6.94, 2.93], [5.51, 7.07, 8.11], [1.09, 3.62, 1.98], [3.18, 0.17, 0.14], [10.57, 5.34, 9.44], [7.67, 7.72, 0.4], [3.14, 8.88, 7.97], [5.48, 2.64, 4.03], [3.8, 3.96, 6.15], [8.32, 10.64, 7.33], [6.75, 3.63, 1.51], [2.0, 8.54, 10.33], [2.01, 5.74, 10.86], [4.3, 8.73, 3.86], [7.79, 7.76, 5.61], [10.46, 8.1, 9.68], [9.62, 2.32, 9.11], [4.32, 2.95, 0.06], [5.57, 9.84, 6.2], [2.63, 1.1, 2.98], [10.74, 0.98, 6.35], [0.99, 10.86, 9.16], [0.97, 6.02, 5.48], [7.88, 7.95, 8.72], [2.28, 2.81, 8.01], [10.79, 10.8, 4.01], [3.9, 6.96, 5.86], [7.78, 4.97, 9.34], [4.74, 4.05, 8.64], [2.01, 9.34, 1.8], [1.86, 9.64, 5.1], [7.44, 6.06, 2.78], [5.61, 6.12, 10.84], [7.97, 0.85, 1.5], [5.93, 10.15, 9.63], [9.86, 4.81, 4.11], [9.84, 5.94, 1.23], [4.7, 8.53, 0.77], [9.38, 3.25, 0.72], [10.9, 3.61, 7.21], [6.23, 5.21, 6.32], [5.96, 1.9, 6.92], [8.16, 2.67, 3.85], [2.98, 4.75, 3.89], [5.34, 0.63, 1.85]], "Sn": [[2.88, 10.21, 9.34], [9.25, 4.13, 8.23], [6.64, 1.97, 2.56], [9.59, 10.39, 5.7], [3.52, 6.67, 3.97], [7.27, 6.73, 7.18], [6.08, 7.07, 1.64], [9.3, 9.37, 8.56], [8.83, 1.54, 10.77], [4.06, 2.27, 7.32], [4.44, 5.58, 7.29]]}}, "density": {"method": "The volume that VASP's r²SCAN+rVV10 gave after the learned potential's quench.", "known_error": "It was 4% from the measured density (root mean square) in 45 oxide glasses and dense films.", "g_per_cm3": 6.6}, "thermal_conductivity": {"method": "Calculated by the harmonic theory of Allen and Feldman, in r²SCAN+rVV10 without spin, by our plane-wave PAW DFT code. That relaxed the cell's atoms again at its volume, to 0.003 eV/Å, and found its force constants by perturbation theory, at 500 eV and Γ. They were interpolated to 4×4×4 wavevectors, with the long-ranged forces of the Born charges. A mode's diffusivity sums its couplings to the others by the heat flux, and we gave that sum's delta function a Gaussian's standard deviation of 1 meV, which is four spacings of the lower half of the modes. The modes have Bose–Einstein statistics, and the structure is frozen at every temperature. Anharmonicity, the long free paths of sound waves, any electrons' heat and a film's interfaces are left out.", "known_error": "It usually reads low, and it failed its check on films. For about 55 bulk oxide glasses at room temperature, it gave a median 0.8 of the measured value, and 0.65 to 1.1 for eight in ten. About a quarter of those were measured as diffusivities, which we multiplied by our own heat capacities. For 19 oxide and nitride films the median was 0.8 too, but that range was 0.5 to 1.6, and it predicted the changes between one laboratory's films no better than assuming none. In–Zn and In–Ga–Zn oxides read 0.45 to 0.75, and no oxide of Hf or Zr could be checked. Other temperatures are nearly unchecked, and the cold values can be much lower still, as Si₃N₄'s was at 100 K.", "at_300_k_w_per_m_k": 0.746, "along_x_y_and_z_at_300_k_w_per_m_k": [0.792, 0.7, 0.745], "by_temperature_w_per_m_k": {"100 K": 0.42, "150 K": 0.553, "200 K": 0.643, "250 K": 0.704, "300 K": 0.746, "400 K": 0.796, "500 K": 0.823, "600 K": 0.839}}, "dielectric_response": {"method": "Perturbation theory in r²SCAN+rVV10 by our DFT code, on a shifted 2×2×2 mesh, with the ions' part from the harmonic modes at Γ. One soft mode can dominate that part in a cell.", "known_error": "These weren't themselves checked against measurements. In 356 oxide cells both constants were a median 2% above those of a method in VASP, whose static constant erred by about 25% against measured oxides. That one was 1.6 to 1.8 times too high for five of nine films with much La or Zr, and only 0.4 to 0.6 of the four highest measured constants, those of Nb₂O₅, SrTa₂O₆, LaLuO₃ and a bismuth borate.", "electronic_dielectric_constant": 4.34, "static_dielectric_constant": 15.0, "mean_born_charges_e": {"In": 3.28, "O": -2.11, "Sn": 3.96}}, "notes_on_the_results": {"remarks": ["4 of the 6 melts showed Bragg peaks at first, and ended amorphous only when cooled again, faster."]}, "run_times": ["r²SCAN+rVV10 relaxation, perturbation theory with a field and Allen–Feldman sums in our DFT code (98 atoms): 672 s on 16 vCPUs (AMD EPYC)."]}